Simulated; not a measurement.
{"formula": "ZnTe", "space_group": "F-43m", "property": "a dopant's or impurity's charge states, levels and formation energy", "of": {"defect": "C on Te's site"}, "series": ["Guests on Te's site in ZnTe (F-43m)", "C on Te's site in different crystals"], "results": {"r²SCAN+rVV10": {"method": {"name": "r²SCAN+rVV10 supercell at one k-point, searched from several starting structures in PBEsol, corrected for its size, and set against HSE06's band edges, with the energies of the states that are stable or nearly so from a larger supercell of 128 atoms", "program": "VASP 6.6.1 for the supercells and the alignment of the band edges, and our DFT code for the host's permittivities, gap in HSE06 and competing phases, with our own scripts for the search, the relaxations and the size correction", "known_error": "As it's run here, against 16 measured levels of s and p elements on a site (12 in Si or Ge), this method was 0.09 eV off on average, or 7% of the gap (34% at worst), where guessing mid-gap is 31% off. That passed our mark. It gave no value for 2 more. The tests of the method as it's run here weren't blind: the calculation, and our rules for which values count, were refined after results on those cases had been seen, though nothing was fitted to them. Formation energies were checked only for 8 interstitial 3d metals in Si, and were 0.43 eV (16%) from measured ones on average, and mostly too low.", "formation_energies": "They are VASP's, all raised by 0.01 eV, which is our DFT code's difference from it on single points at a charge of −2, each with its own elements. That is because VASP's PAW files here are lighter."}, "values": {"host_band_gap_in_HSE06_eV": 2.32, "stable_charges": [0, -1, -2], "further_charges_may_be_stable": true, "transition_levels": [{"charges": "0/-1", "above_valence_band_eV": 0.18, "below_conduction_band_eV": 2.15}, {"charges": "-1/-2", "above_valence_band_eV": 0.4, "below_conduction_band_eV": 1.93}], "formation_energy_with_fermi_level_at_valence_band_top_eV": {"0": 4.66, "-1": 4.84, "-2": 5.24}, "formation_energy_with_fermi_level_in_mid_gap_eV": 2.91, "growth_for_these_energies": {"favours_the_defect": "most", "chemical_potentials_from_elements_at_0_K_eV": {"C": 0.0, "Te": -1.07}, "in_equilibrium_with": ["elemental C", "elemental Zn"]}, "unpaired_electrons": {"0": 0, "-1": 1, "-2": 0}}, "bader_charges": {"method": "Bader's partition of r²SCAN+rVV10's density in our DFT code, on VASP's structures and spins, in units of e. They are usually much smaller than formal charges.", "by_the_cell's_charge": {"0": {"guest": -0.93, "atom_that_it_replaces": -0.6, "nearest_neighbours": [{"element": "Zn", "count": 3, "mean_charge": 0.7, "in_the_perfect_crystal": 0.6}]}, "−1": {"guest": -1.28, "atom_that_it_replaces": -0.6, "nearest_neighbours": [{"element": "Zn", "count": 4, "mean_charge": 0.69, "in_the_perfect_crystal": 0.6}]}, "−2": {"guest": -1.32, "atom_that_it_replaces": -0.6, "nearest_neighbours": [{"element": "Zn", "count": 4, "mean_charge": 0.69, "in_the_perfect_crystal": 0.6}]}}}, "second_code": {"method": "Our DFT code repeated the stable states in r²SCAN+rVV10 as single points on VASP's structures and spins, with its own PAW files and its own energies of the elements. It then searched each for a lower electronic state, with the spin free and the atoms held. The structures, the band edges, any change in a larger supercell and any hydrogen-like estimate are taken from the first calculation, so those aren't checked.", "levels_above_valence_band": {"(0/−1)": {"VASP_eV": 0.18, "dft_eV": 0.18, "difference_as_percent_of_the_gap": 0.1}, "(−1/−2)": {"VASP_eV": 0.4, "dft_eV": 0.38, "difference_as_percent_of_the_gap": -0.5}}, "formation_energy_from_the_elements_in_mid_gap": {"VASP_eV": 3.97, "dft_eV": 3.98, "difference_as_percent": 0.2}, "search_by_charge": {"0": "It found no state more than 0.05 eV lower.", "−1": "It found no state more than 0.05 eV lower.", "−2": "It found no state more than 0.05 eV lower."}}}, "HSE06": {"method": {"name": "HSE06 supercell at one k-point, with the atoms relaxed from where r²SCAN+rVV10 left them after a search in PBEsol, and corrected for its size, with r²SCAN+rVV10's changes of energy in a larger supercell of 128 atoms", "program": "Our DFT code, after the semilocal runs in VASP 6.6.1, with our own scripts for the search, the relaxations and the size correction", "known_error": "As it's run here, against 18 measured levels of s and p elements on a site (13 in Si or Ge), this method was 0.08 eV off on average, or 9% of the gap (36% at worst), and mostly too high, where guessing mid-gap is 32% off. That passed our mark. The tests of the method as it's run here weren't blind: the calculation, and our rules for which values count, were refined after results on those cases had been seen, though nothing was fitted to them."}, "values": {"host_band_gap_eV": 2.32, "stable_charges": [0, -1, -2], "further_charges_may_be_stable": true, "transition_levels": [{"charges": "0/-1", "above_valence_band_eV": 0.06, "below_conduction_band_eV": 2.27, "doubt": "One of its states may have a widely spread carrier, so it is less sure"}, {"charges": "-1/-2", "above_valence_band_eV": 0.46, "below_conduction_band_eV": 1.86, "doubt": "Its hole may be widely spread, which in so small a cell makes it too deep"}]}}, "DD-RSH-CAM": {"method": {"name": "DD-RSH-CAM supercell at one k-point, with the atoms relaxed from where r²SCAN+rVV10 left them after a search in PBEsol, and corrected for its size, with r²SCAN+rVV10's changes of energy in a larger supercell of 128 atoms", "program": "Our DFT code, after the semilocal runs in VASP 6.6.1, with our own scripts for the search, the relaxations and the size correction", "known_error": "As it's run here, against 16 measured levels of s and p elements on a site (13 in Si or Ge), this method was 0.10 eV off on average, or 10% of the gap (42% at worst), and mostly too high, where guessing mid-gap is 31% off. That passed our mark. It gave no value for 2 more. The tests of the method as it's run here weren't blind: the calculation, and our rules for which values count, were refined after results on those cases had been seen, though nothing was fitted to them."}, "values": {"host_band_gap_eV": 2.81, "stable_charges": [0, -1, -2], "further_charges_may_be_stable": true, "transition_levels": [{"charges": "0/-1", "above_valence_band_eV": 0.11, "below_conduction_band_eV": 2.69}, {"charges": "-1/-2", "above_valence_band_eV": 0.74, "below_conduction_band_eV": 2.07}], "capture_of_a_carrier": {"charge_before": -1, "captures": "electron", "zero_phonon_line_eV": 2.07, "relaxation_energy_eV": 0.36, "mean_phonon_energy_meV": 33, "huang_rhys_factor": 10.6, "classical_barrier_to_nonradiative_capture_eV": 2.07, "emission_peak_if_radiative_eV": 1.72, "emission_width_at_300_K_eV": 0.34}}}}, "agreement": "The functionals r²SCAN+rVV10, HSE06 and DD-RSH-CAM agree that this defect can turn negative (an acceptor level), and that it is stable at a charge of 0, −1 and −2. A level counts here however deep it is, and needn't dope the crystal. Further charges may be stable in each. Of the levels that can be compared, (−1/−2) differs most: r²SCAN+rVV10, HSE06 and DD-RSH-CAM put it 17%, 20% and 26% of the way up their gaps, and differ by 9% of the gap. These results aren't independent: the hybrids start from r²SCAN+rVV10's structures and spins, or from each other's, and try no other charge, and r²SCAN+rVV10 takes HSE06's band edges.", "formation_energy_from_the_elements_in_mid_gap": {"about": "The guest comes from its element at 0 K, and any atom that it replaces returns to its own, so no compound limits their chemical potentials. The Fermi level is in the middle of HSE06's gap, and each method has its own lowest charge there. The elements have r²SCAN's structures and magnetic orders in each method, but for weak moments and moves worth under 0.05 eV, and any change that r²SCAN found in a larger supercell is added in each. Unless it's noted otherwise, the r²SCAN and rev-vdW-DF2 values are VASP's, shifted by our DFT code's difference from it on single points in r²SCAN. The HSE06 value comes from the same code and supercells as its levels, with no dispersion forces. The rev-vdW-DF2 value comes from single points in VASP on r²SCAN's structures and spins, at each charge within 0.5 eV of the lowest in r²SCAN. HSE06's and rev-vdW-DF2's formation energies haven't been checked against measurements.", "r²SCAN+rVV10": {"program": "VASP, shifted towards our DFT code", "charge": -2, "energy_eV": 3.98}, "HSE06": {"program": "our DFT code", "charge": -2, "energy_eV": 4.13, "by_charge_with_fermi_level_at_valence_band_top_eV": {"0": 5.94, "−1": 6.0, "−2": 6.46}}, "rev-vdW-DF2": {"program": "VASP, shifted towards our DFT code", "charge": -2, "energy_eV": 3.34}, "agreement": {"on_the_sign": "they agree", "spread_eV": 0.79, "spread_as_percent_of_the_mean_size": 21}}, "explaining_quantities": {"about": "These are for the first supercell, and the charges that came out stable, except those whose energy is only an estimate. Each functional relaxes from the last one's structure, and stops once it's predicted to gain under 8 meV more (16 in r²SCAN, after its first step), so distances may be a few hundredths of an Å off its own minimum, or still the last one's. One k-point can split bonds that should be equal, by as much as 6% for a soft centre in a narrow gap, and so a splitting of that size doesn't show a real distortion. A guest's move off its site may be false too. Orbitals are Kohn–Sham ones at the supercell's one k-point, which misses the band edges, and count from that functional's own valence-band top with no correction for the cell's charge, so they aren't transition levels. The nearest atoms needn't all be bonded.", "host_band_edges_on_r²SCAN+rVV10's_structure_with_the_mean_potentials_aligned": {"r²SCAN+rVV10": {"valence_band_top_eV": 0.0, "conduction_band_bottom_eV": 1.84}, "HSE06": {"valence_band_top_eV": -0.28, "conduction_band_bottom_eV": 2.05}}, "host_static_permittivity_in_r²SCAN_principal_values": [10.3, 10.3, 10.3], "r²SCAN+rVV10": {"moments_and_shares": "within VASP's atomic spheres", "nearest_atoms_of_the_replaced_atom_Å": {"Zn": [2.63, 2.63, 2.64, 2.64]}, "by_charge": {"0": {"no_atom_moved_in_this_functional": true, "nearest_atoms_Å": {"Zn": [1.95, 1.96, 1.97, 3.78]}, "guest_off_its_site_Å": 0.58, "largest_move_of_a_host_atom_Å": 0.57, "the_cell's_moment_μB": 0, "highest_filled_orbital": {"eV": -0.15, "percent_on_the_guest": 4}, "lowest_empty_orbital": {"eV": 0.47, "percent_on_the_guest": 44}}, "-1": {"no_atom_moved_in_this_functional": true, "nearest_atoms_Å": {"Zn": [1.97, 1.97, 1.99, 1.99]}, "guest_off_its_site_Å": 0.01, "largest_move_of_a_host_atom_Å": 0.66, "the_cell's_moment_μB": 1, "moment_on_the_guest_μB": 0.08, "highest_filled_orbital": {"eV": 0.01, "percent_on_the_guest": 5}, "lowest_empty_orbital": {"eV": 0.13, "percent_on_the_guest": 8}}, "-2": {"no_atom_moved_in_this_functional": true, "nearest_atoms_Å": {"Zn": [1.97, 1.97, 1.97, 1.97]}, "guest_off_its_site_Å": 0.02, "largest_move_of_a_host_atom_Å": 0.66, "the_cell's_moment_μB": 0, "highest_filled_orbital": {"eV": 0.09, "percent_on_the_guest": 7}, "lowest_empty_orbital": {"eV": 2.51, "percent_on_the_guest": 7}}}}, "HSE06": {"moments_and_shares": "Hirshfeld's and Voronoi's, in our DFT code", "nearest_atoms_of_the_replaced_atom_Å": {"Zn": [2.63, 2.63, 2.64, 2.64]}, "by_charge": {"0": {"nearest_atoms_Å": {"Zn": [1.99, 1.99, 2.0], "Te": [3.74]}, "guest_off_its_site_Å": 0.62, "largest_move_of_a_host_atom_Å": 0.6, "the_cell's_moment_μB": 0, "highest_filled_orbital": {"eV": -0.18, "percent_on_the_guest": 3}, "lowest_empty_orbital": {"eV": 0.98, "percent_on_the_guest": 58}}, "-1": {"nearest_atoms_Å": {"Zn": [1.97, 1.98, 1.99, 2.0]}, "guest_off_its_site_Å": 0.01, "largest_move_of_a_host_atom_Å": 0.66, "the_cell's_moment_μB": 1, "moment_on_the_guest_μB": 0.16, "highest_filled_orbital": {"eV": -0.04, "percent_on_the_guest": 4}, "lowest_empty_orbital": {"eV": 0.29, "percent_on_the_guest": 13}}, "-2": {"no_atom_moved_in_this_functional": true, "nearest_atoms_Å": {"Zn": [1.97, 1.97, 1.97, 1.97]}, "guest_off_its_site_Å": 0.02, "largest_move_of_a_host_atom_Å": 0.66, "the_cell's_moment_μB": 0, "highest_filled_orbital": {"eV": 0.04, "percent_on_the_guest": 8}, "lowest_empty_orbital": {"eV": 3.08, "percent_on_the_guest": 5}}}}, "DD-RSH-CAM": {"moments_and_shares": "Hirshfeld's and Voronoi's, in our DFT code", "nearest_atoms_of_the_replaced_atom_Å": {"Zn": [2.63, 2.63, 2.64, 2.64]}, "by_charge": {"0": {"nearest_atoms_Å": {"Zn": [2.01, 2.01, 2.02], "Te": [3.75]}, "guest_off_its_site_Å": 0.6, "largest_move_of_a_host_atom_Å": 0.56, "the_cell's_moment_μB": 0, "highest_filled_orbital": {"eV": -0.16, "percent_on_the_guest": 2}, "lowest_empty_orbital": {"eV": 1.33, "percent_on_the_guest": 59}}, "-1": {"nearest_atoms_Å": {"Zn": [2.02, 2.02, 2.07, 2.07]}, "guest_off_its_site_Å": 0.1, "largest_move_of_a_host_atom_Å": 0.66, "the_cell's_moment_μB": 1, "moment_on_the_guest_μB": 0.44, "highest_filled_orbital": {"eV": -0.06, "percent_on_the_guest": 2}, "lowest_empty_orbital": {"eV": 0.98, "percent_on_the_guest": 33}}, "-2": {"nearest_atoms_Å": {"Zn": [1.98, 1.98, 1.98, 1.98]}, "guest_off_its_site_Å": 0.01, "largest_move_of_a_host_atom_Å": 0.66, "the_cell's_moment_μB": 0, "highest_filled_orbital": {"eV": 0.07, "percent_on_the_guest": 10}, "lowest_empty_orbital": {"eV": 3.47, "percent_on_the_guest": 5}}}}}, "structure": {"host": {"relaxed_in": "r²SCAN+rVV10", "relaxed_by": "our DFT code", "cell": {"a": 6.081}, "sites": [["Zn", "4a", 0, 0, 0], ["Te", "4c", 0.25, 0.25, 0.25]], "starting_structure": "a measured one from the Crystallography Open Database"}, "defect_in_r²SCAN+rVV10": {"supercell_vectors_Å": [[9.122, 0.0, -9.122], [0.0, 9.122, -9.122], [9.122, 9.122, 0.0]], "the_16_nearest_atoms_from_the_guest_by_charge_Å": {"0": [["Zn", -0.94, -0.92, -1.45], ["Zn", 1.46, -0.93, 0.93], ["Zn", -0.91, 1.49, 0.91], ["Zn", 2.18, 2.21, -2.16], ["Te", -2.69, -2.66, -0.28], ["Te", 0.3, -2.66, 2.69], ["Te", -2.67, 0.35, 2.68], ["Te", -2.65, 0.27, -3.27], ["Te", 3.27, 0.26, 2.64], ["Te", 0.28, -2.64, -3.28], ["Te", 0.27, 3.29, 2.64], ["Te", 3.3, -2.64, -0.29], ["Te", -2.63, 3.3, -0.27], ["Zn", -1.21, -4.22, 1.23], ["Zn", -4.25, -1.17, 1.23], ["Zn", -1.21, -1.17, 4.26]], "-1": [["Zn", 1.14, -1.13, 1.15], ["Zn", -1.14, -1.13, -1.15], ["Zn", 1.11, 1.2, -1.12], ["Zn", -1.13, 1.19, 1.12], ["Te", 2.96, -0.06, 2.96], ["Te", -0.06, 2.97, 2.96], ["Te", 2.96, 2.97, -0.06], ["Te", -2.97, -0.05, -2.97], ["Te", -2.97, 2.97, 0.05], ["Te", 0.05, 2.97, -2.97], ["Te", -2.98, 0.04, 2.98], ["Te", 2.99, -2.97, 0.03], ["Te", 2.98, 0.05, -2.98], ["Te", 0.03, -2.98, 2.98], ["Te", -0.03, -2.98, -2.98], ["Te", -2.98, -2.98, -0.03]], "-2": [["Zn", -1.14, -1.14, -1.14], ["Zn", 1.14, 1.14, -1.14], ["Zn", 1.14, -1.15, 1.13], ["Zn", -1.15, 1.13, 1.14], ["Te", -0.06, 2.95, 2.96], ["Te", 2.97, 2.95, -0.07], ["Te", 2.96, -0.08, 2.96], ["Te", -2.97, 2.95, 0.05], ["Te", 0.06, 2.95, -2.97], ["Te", -2.97, -0.07, -2.97], ["Te", -2.98, 0.02, 2.98], ["Te", 0.03, -3.0, 2.97], ["Te", 2.99, 0.02, -2.99], ["Te", -2.98, -3.0, -0.04], ["Te", 2.98, -2.99, 0.03], ["Te", -0.03, -3.0, -2.98]]}}}, "notes": {"on all the methods": ["Charges from 0 to −2 were calculated, in a supercell of 54 atoms whose images lie 12.9 Å apart. There, at one mean-value k-point, away from Γ, VASP relaxed 33 defect structures with PBEsol, and then, with r²SCAN+rVV10, the best at each charge that the defect held. A relaxation stops, often at its first step in the second functional, once it is predicted to gain under 4 meV more in the first or 8 meV in the second (16 after its first step), and that gain is counted. One that runs out of steps may have up to 50 meV left. The size correction (after Kumagai and Oba) uses a static permittivity of 10.3. Of the structures in PBEsol, 20 began from random distortions, at charges of 0, −1 and −2, and eight of these came to no usable end. Where PBEsol left other forms near the best there, the lowest few were relaxed in r²SCAN+rVV10 too. Last, one in PBEsol began from the best structure of a nearby charge. That stage, with its finds carried to nearby charges, lowered the first supercell's own state by 0.62 eV at 0.", "No run was made at a positive charge, since the search stops where PBEsol shows no level of the defect's own for more holes, so such a state isn't ruled out.", "Only the nearest neighbours are listed, so longer bonds may be left out.", "Every value leaves out spin–orbit coupling, which in r²SCAN+rVV10 narrows the host's gap by 0.27 eV (15%).", "The host was relaxed with its symmetry kept. On a coarser k-mesh that both codes took, VASP's gap with the supercell's PAW files differs from our DFT code's in HSE06 by −0.140 eV (−6.0%), and in DD-RSH-CAM by −0.109 eV (−3.9%). The conduction-band bottom is set by our DFT code's gap, so depths below it from VASP's cells would change by as much against VASP's own.", "DD-RSH-CAM's share of exact exchange comes from the electronic permittivity in r²SCAN, and wasn't made self-consistent. Fitted to the screening in the random-phase approximation on r²SCAN's bands, its inverse range is 1.19 Å⁻¹.", "The search can still miss a lower structure. In 91 settled defects of a random sample, twelve further random starting structures at each charge that they held lowered the least energy at some Fermi level by over 0.1 eV in 11, in r²SCAN's first supercell. The median of those falls was 0.4 eV (17% of the gap), and the largest 1.9 eV. Counting unstable charges too, 27 of 424 states fell by over 0.1 eV. This record's values include no such further random structures.", "To scale any error here, 0.1 eV is 4.3% of this crystal's gap in HSE06. The tests and other runs of ours that the methods' notes cite mostly used earlier builds of the programs."], "on r²SCAN+rVV10": ["Aligned by the mean electrostatic potential, HSE06's valence-band top lies 0.28 eV below r²SCAN+rVV10's, and its conduction-band bottom 0.20 eV above r²SCAN+rVV10's, whose gap is 1.84 eV with the supercell's settings. Unless it is said below, a deep level stays put while those edges move, so its depth changes by that edge's shift.", "With r²SCAN+rVV10, VASP also relaxed the states that are stable or nearly so in a larger supercell, of 128 atoms whose images lie 17.2 Å apart, and corrected them likewise. That changed their energies by +0.06 eV at 0, −0.01 eV at −1 and −0.08 eV at −2. The results include those changes, while the structures and the relaxation that follows a capture are the first cell's. Any other charge takes the change of the nearest one that was repeated. Counting from the valence-band top, the first cell alone gave (0/−1) at 0.25 eV; (−1/−2) at 0.46 eV.", "At a charge of −1 the hole has a wide orbital made of the band's own states, so that hole's energy is counted from the valence-band top, and moves with it from r²SCAN to HSE06.", "At a charge of −2, it has 4 Zn at 1.97 Å, where Te had 4 Zn at 2.63 Å. At a charge of −1, with one unpaired electron, it has 4 Zn at 1.98 Å, where Te had 4 Zn at 2.63 Å. At a charge of 0, it has 3 Zn at 1.96 Å, where Te had 4 Zn at 2.63 Å (of which 1 Zn is now 3.78 Å away), and lies 0.6 Å off the site.", "The following capture's numbers are only for information, and aren't settled, since a carrier has a wide orbital, which so small a cell confines. At a charge of −1 the defect can capture an electron from the conduction-band bottom, which frees 1.93 eV. The atoms then move, by 0.8 amu^½ Å in mass-weighted distance, and give 0.06 eV to phonons, so the emission peaks at 1.87 eV. Of that relaxation, 0.05 eV is the correction for the cell's size, mostly for the ions' polarisation beyond it. The motion and its forces are only those within the cell. They relax too little within the cell for the phonons' energy to be told from noise, but by a classical estimate the band is 0.13 eV wide at half its height at 300 K. As it came, that energy is 32 meV, for a Huang–Rhys factor of 2.0, which is only for information. The two states' parabolas cross 14.0 eV up, which is the classical barrier to capture without light. Any error in HSE06's gap passes into these energies.", "The charge −1 is stable by only 0.11 eV, which is within this method's error, so it may not be stable at all.", "The chemical potentials rest on energies at 0 K in r²SCAN+rVV10, by our DFT code, of the elements, the host and any competing phases, each relaxed within its symmetry and searched for lower magnetic states in small cells. Those phases were picked from lists of known and predicted crystals by earlier calculations and learned potentials' estimates, so one may have been missed. Unmeasured cells that seem to be only the host with a little of the guest weren't counted."], "on HSE06": ["Our DFT code then relaxed the perfect cell and three of the defect's structures in HSE06, on the same lattice but without dispersion forces. The perfect cell's atoms hardly moved. The valence-band top is the perfect cell's highest level, moved by HSE06's step from its k-point to the true top, and the gap of 2.3 eV is HSE06's by our DFT code.", "A carrier is widely spread in the hybrid. In so small a cell such a hole's exchange with itself and the size correction tend to make its level too deep, and it may really be shallow.", "At each structure's end our DFT code searched for a lower electronic state, with the net spin free. The atoms were held in that search, so it can miss a state that is lower only once they have moved. For the states that count it found none more than 0.03 eV lower.", "With r²SCAN+rVV10, VASP also relaxed the states that are stable or nearly so in a larger supercell, of 128 atoms whose images lie 17.2 Å apart, and corrected them likewise. That changed their energies by +0.06 eV at 0, −0.01 eV at −1 and −0.08 eV at −2. HSE06 wasn't run in that cell, and its energies at those charges are given the same changes. Any other charge takes the change of the nearest one that was repeated.", "As the Fermi level rises through the gap, the defect's charge goes from 0 to −1, then −2. (0/−1) lies 0.06 eV above the valence-band top and 2.27 eV below the conduction-band bottom. (−1/−2) lies 0.46 eV above the valence-band top and 1.86 eV below the conduction-band bottom. No positive state was found to be stable in the gap.", "Counting from the valence-band top, the study from r²SCAN+rVV10's energies, in the same gap, has (0/−1) at 0.18 eV; (−1/−2) at 0.39 eV.", "At a charge of −2, it has 4 Zn at 1.97 Å, where Te had 4 Zn at 2.63 Å. At a charge of −1, with one unpaired electron and 31% of the atoms' spin on one C and two Te, it has 4 Zn at 1.98 Å, where Te had 4 Zn at 2.63 Å. At a charge of 0, it has 3 Zn at 1.99 Å, where Te had 4 Zn at 2.63 Å (of which 1 Zn is now 3.87 Å away), and lies 0.6 Å off the site.", "The defect's own relaxation in HSE06 gained 0.03 eV at 0, 0.01 eV at −1 and 0.00 eV at −2. At a charge of −1 a carrier has a wide orbital, which in so small a cell gains up to 0.09 eV too much by exchange with itself, so it may be bound that much less.", "The following capture's numbers are only for information, and aren't settled, since a carrier has a wide orbital, which so small a cell confines. At a charge of −1 the defect can capture an electron from the conduction-band bottom, which frees 1.86 eV. The atoms then move, by 1.0 amu^½ Å in mass-weighted distance, and give 0.08 eV to phonons, so the emission peaks at 1.78 eV. Of that relaxation, 0.06 eV is the correction for the cell's size, mostly for the ions' polarisation beyond it. The motion and its forces are only those within the cell. They relax too little within the cell for the phonons' energy to be told from noise, but by a classical estimate the band is 0.15 eV wide at half its height at 300 K. As it came, that energy is 32 meV, for a Huang–Rhys factor of 2.6, which is only for information. The two states' parabolas cross 9.5 eV up, which is the classical barrier to capture without light. Any error in HSE06's gap passes into these energies."], "on DD-RSH-CAM": ["Our DFT code then relaxed the perfect cell and three of the defect's structures in DD-RSH-CAM, on the same lattice but without dispersion forces. The perfect cell's atoms hardly moved. The valence-band top is the perfect cell's highest level, moved by DD-RSH-CAM's step from its k-point to the true top, and the gap of 2.8 eV is DD-RSH-CAM's by our DFT code. DD-RSH-CAM's share of exact exchange falls from 100% at short range to 13% at long range, which is the inverse of the crystal's electronic permittivity, and is half way between at 0.4 Å.", "At each structure's end our DFT code searched for a lower electronic state, with the net spin free. The atoms were held in that search, so it can miss a state that is lower only once they have moved. For the states that count it found none more than 0.03 eV lower.", "With r²SCAN+rVV10, VASP also relaxed the states that are stable or nearly so in a larger supercell, of 128 atoms whose images lie 17.2 Å apart, and corrected them likewise. That changed their energies by +0.06 eV at 0, −0.01 eV at −1 and −0.08 eV at −2. DD-RSH-CAM wasn't run in that cell, and its energies at those charges are given the same changes. Any other charge takes the change of the nearest one that was repeated.", "As the Fermi level rises through the gap, the defect's charge goes from 0 to −1, then −2. (0/−1) lies 0.11 eV above the valence-band top and 2.69 eV below the conduction-band bottom. (−1/−2) lies 0.74 eV above the valence-band top and 2.07 eV below the conduction-band bottom. No positive state was found to be stable in the gap.", "Counting from the valence-band top, the study from r²SCAN+rVV10's energies, in HSE06's gap of 2.3 eV, has (0/−1) at 0.18 eV; (−1/−2) at 0.39 eV. That puts (0/−1) 2.15 eV and (−1/−2) 1.93 eV below HSE06's conduction-band bottom.", "At a charge of −2, it has 4 Zn at 1.98 Å, where Te had 4 Zn at 2.63 Å. At a charge of −1, with one unpaired electron and 44% of the atoms' spin on one C, it has 4 Zn at 2.02 to 2.07 Å, where Te had 4 Zn at 2.63 Å. At a charge of 0, it has 3 Zn at 2.01 Å, where Te had 4 Zn at 2.63 Å (of which 1 Zn is now 3.79 Å away), and lies 0.6 Å off the site.", "The defect's own relaxation in DD-RSH-CAM gained 0.07 eV at 0, 0.09 eV at −1 and 0.01 eV at −2.", "At a charge of −1 the defect can capture an electron from the conduction-band bottom, which frees 2.07 eV. The atoms then move, by 3.2 amu^½ Å in mass-weighted distance, and give 0.36 eV to phonons, so the emission peaks at 1.72 eV. Of that relaxation, 0.08 eV is the correction for the cell's size, mostly for the ions' polarisation beyond it. The motion and its forces are only those within the cell. By the forces that set off that motion, the phonons' mean energy is 33 meV, and so the Huang–Rhys factor is 11. That makes the band 0.26 eV wide at half its height in the cold, and 0.34 eV at 300 K. The two states' parabolas cross 2.1 eV up, which is the classical barrier to capture without light. Any error in DD-RSH-CAM's gap passes into these energies. Stiff modes rule the phonons' mean energy, so the Huang–Rhys factor is a lower bound. This hybrid's light, as it's calculated here, wasn't checked against measurement."]}, "run_times": ["HSE06 single point, with a search for lower states, in our DFT code, 2 runs (54 atoms): 134 to 381 s each on 8 vCPUs (AMD EPYC, Intel Xeon).", "HSE06 relaxation, with a search for lower states, in our DFT code, 4 runs (54 atoms): 173 to 1,095 s each on 8 vCPUs (AMD EPYC, Intel Xeon).", "HSE06 band edges of the host in our DFT code (2 atoms): 5 s on 16 vCPUs (AMD EPYC).", "DD-RSH-CAM single point, with a search for lower states, in our DFT code, 2 runs (54 atoms): 172 to 526 s each on 8 vCPUs (AMD EPYC, Intel Xeon).", "DD-RSH-CAM relaxation, with a search for lower states, in our DFT code, 4 runs (54 atoms): 221 to 1,378 s each on 8 vCPUs (AMD EPYC, Intel Xeon).", "DD-RSH-CAM band edges of the host in our DFT code (2 atoms): 7 s on 16 vCPUs (AMD EPYC).", "HSE06 single point of a reference in our DFT code, 2 runs (3 to 4 atoms): 16 to 32 s each on 8 vCPUs (AMD EPYC).", "r²SCAN+rVV10 single point, with a search for lower states, in our DFT code, 4 runs (54 atoms): 47 to 431 s each on 8 vCPUs (AMD EPYC, Intel Xeon).", "r²SCAN+rVV10 single point of a reference in our DFT code, 2 runs (3 to 4 atoms): 4 to 12 s each on 8 vCPUs (AMD EPYC)."]}